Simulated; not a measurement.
{"material": "Ba₀.₅Ca₀.₅Sn₀.₇₅Ti₀.₂₅O₃/Ba₀.₅Sr₀.₅Hf₀.₅Ge₀.₅O₃ on Ba₀.₅Ca₀.₅Sn₀.₇₅Ti₀.₂₅O₃(001)", "family": "junctions of perovskite oxides", "design": {"substrate": "Ba0.5Ca0.5Sn0.75Ti0.25O3", "face": "001", "first": "Ba0.5Ca0.5Sn0.75Ti0.25O3", "second": "Ba0.5Sr0.5Hf0.5Ge0.5O3"}, "junction": "Ba₀.₅Ca₀.₅Sn₀.₇₅Ti₀.₂₅O₃/Ba₀.₅Sr₀.₅Hf₀.₅Ge₀.₅O₃ on Ba₀.₅Ca₀.₅Sn₀.₇₅Ti₀.₂₅O₃(001)", "structure": "perovskite", "substrate": "Ba₀.₅Ca₀.₅Sn₀.₇₅Ti₀.₂₅O₃", "face": "(001)", "method": {"program": "dft", "version": "0.2.0 for most permittivities and relaxations of superlattices", "settings": "PAW at 520 eV. Each layer is relaxed in r²SCAN as a strained bulk crystal. Its band edges are those of a dielectric-dependent hybrid, which is PBE0 with its share of exact exchange set once to the inverse of the layer's electronic permittivity in r²SCAN. r²SCAN adds the shifts from a finer k-mesh and from spin–orbit coupling. The potentials at the atoms of an r²SCAN superlattice line up the two layers, whose middles are held while the interfaces relax, and the barriers are the mean of its two interfaces'."}, "check_against_measurements": {"summary": "The barrier for holes was compared with five measured junctions (Schafranek et al., 2011; Treske et al., 2015; Baniecki et al., 2017; Kim et al., 2019; Hoffmann et al., 2026), which are too few for a verdict. Two of the five are photoemission values that their authors think 0.3 and 0.4 eV too small, and two more junctions were left out since laboratories disagree. Its mean error was 0.58 eV in a value, more than the measured values' mean size of 0.34 eV, and 0.43 eV in a change between two junctions, which beats predicting no change (0.73 eV) only through one of the five. Two barriers calculated as 1.1 eV were measured as 0.16 and 0.30 eV, and one calculated as −0.54 eV as 0.15 eV. HSE06, which hadn't been chosen beforehand, did better on the same five, with 0.37 eV in a value and 0.16 eV in a change. The barrier for electrons did worse than predicting no change, with a mean error of 1.2 eV on six junctions, whose values were derived from valence offsets and gaps, or from tunnelling fits that their authors call underestimates (Kim et al., 2017 and 2019; Cho et al., 2021). Alloys and the gaps are unchecked.", "properties": {"barrier for holes": {"bar": "missed, with too few cases, an error in a change of 0.43 eV, against a bar of 0.35 and 0.73 for predicting no change, and an error in a value of 0.58 eV, against a bar of 0.17", "least_change_taken_as_resolved": "0.75 eV"}}, "failed": {"barrier for electrons": "an error in a change of 0.83 eV, against a bar of 0.13 and 0.27 for predicting no change"}}, "warnings": "An alloy is one small ordered cell, the interfaces are undoped, and the atoms don't vibrate. Whether a layer could be grown, or would relax its strain, separate or take another structure, is untested. Each bulk layer keeps a centre of inversion, so a ferroelectric is calculated unpolarised. The superlattice's free planes can polarise. In five junctions with a titanate, barring their moves in the plane changed the r²SCAN line-up by up to 0.05 eV. Relaxed in the DFT code's r²SCAN, eleven alloys' lattice constants lay from 0.1% below to 0.8% above the interpolated ones, so an alloy's strains can be out by that much. Two B cations in equal amounts are in rock-salt order, whose gap may be far from a random alloy's. The layers share an AO plane at one interface and a BO₂ plane at the other, and the barriers are the mean of the two. Those planes leave no charge even where the cations' valences differ, so any electron gas is left out.", "definitions": "The barrier for electrons is the second layer's conduction edge less the first's, and that for holes is the first's valence edge less the second's. Of the four methods, the last is the result, and the only one that the check against measurements speaks of. The substrate only sets the lattice in the plane. Strain is positive under tension, against a lattice that in an alloy is interpolated linearly between calculated ones.", "barriers_from_the_first_layer_into_the_second_eV": {"r²SCAN": {"electrons": 1.641, "holes": -0.185}, "HSE06": {"electrons": 1.814, "holes": -0.193}, "dielectric-dependent hybrid": {"electrons": 1.865, "holes": -0.122}, "that hybrid with spin–orbit coupling": {"electrons": 1.851, "holes": -0.125}}, "calculated_alignment": "staggered (type II)", "layers": [{"material": "Ba₀.₅Ca₀.₅Sn₀.₇₅Ti₀.₂₅O₃", "is_an_ordered_model_of_an_alloy": true, "strains_along_the_cell_vectors_in_the_plane_percent": [0.0, 0.0], "principal_strains_in_the_plane_percent": [0.0, 0.0], "strain_along_the_growth_percent": 0.67, "mean_bonds_A": {"Sn–O": 2.061, "Ti–O": 1.979}, "mean_B_O_B_angles_degrees": {"in the plane": 162.1, "across the plane": 159.3}, "electronic_permittivity_r2scan": 4.42, "share_of_exact_exchange": 0.226, "orbitals_of_the_edges_r2scan": {"valence": {"O 2p": 0.988, "Ba 5p": 0.008}, "conduction": {"O 2s": 0.181, "O 2p": 0.198, "Sn 5s": 0.381, "Ti 4s": 0.01, "Ti 3d": 0.154, "Ba 6s": 0.051, "Ca 4s": 0.016}}, "gap_eV": {"r²SCAN": 3.483, "HSE06": 4.465, "dielectric-dependent hybrid": 4.974, "that hybrid with spin–orbit coupling": 4.977}, "structure_before_relaxing_A": {"symbols": ["O", "O", "O", "O", "O", "O", "O", "O", "O", "O", "O", "O", "Sn", "Sn", "Sn", "Ti", "Ba", "Ca", "Ba", "Ca"], "cell": [[5.669, 0.0, 0.0], [0.0, 5.669, 0.0], [0.0, 0.0, 8.018]], "positions": [[1.275525, 1.558975, -0.200429], [4.110025, 1.275525, 0.200429], [1.558975, 4.393475, -0.200429], [4.393475, 4.110025, 0.200429], [0.283479, 0.0, 2.0045], [2.551021, 2.8345, 2.0045], [1.275525, 1.558975, 4.209429], [4.110025, 1.275525, 3.808571], [1.558975, 4.393475, 4.209429], [4.393475, 4.110025, 3.808571], [-0.283479, 0.0, 6.0135], [3.117979, 2.8345, 6.0135], [0.0, 0.0, 0.0], [2.8345, 2.8345, 0.0], [0.0, 0.0, 4.009], [2.8345, 2.8345, 4.009], [2.8345, 0.0, 2.0045], [0.0, 2.8345, 2.0045], [2.8345, 0.0, 6.0135], [0.0, 2.8345, 6.0135]]}, "structure_after_relaxing_A": {"symbols": ["O", "O", "O", "O", "O", "O", "O", "O", "O", "O", "O", "O", "Sn", "Sn", "Sn", "Ti", "Ba", "Ca", "Ba", "Ca"], "cell": [[5.669, 0.0, 0.0], [0.0, 5.669, 0.0], [-0.01207, 0.027863, 8.071525]], "positions": [[1.146958, 1.701718, 7.6961], [4.049919, 1.215547, -0.090377], [1.607011, 4.481316, 8.161902], [4.509972, 3.995145, 0.375425], [0.12158, 0.410142, 2.025161], [2.576674, 2.654694, 2.076191], [1.302914, 1.595966, 4.327322], [4.162601, 1.420814, 4.108269], [1.494328, 4.276049, 3.963256], [4.354016, 4.100897, 3.744203], [5.53535, -0.382279, 6.046365], [3.080255, 3.042169, 5.995335], [0.0, 0.0, -0.0], [2.8345, 2.8345, -0.0], [-0.006035, 0.013932, 4.035763], [2.828465, 2.848432, 4.035763], [2.89368, -0.017946, 2.058333], [0.119359, 2.817914, 2.118592], [2.763249, 0.045809, 6.013192], [-0.131429, 2.878949, 5.952933]]}}, {"material": "Ba₀.₅Sr₀.₅Hf₀.₅Ge₀.₅O₃", "is_an_ordered_model_of_an_alloy": true, "strains_along_the_cell_vectors_in_the_plane_percent": [0.3, 0.3], "principal_strains_in_the_plane_percent": [0.3, 0.3], "strain_along_the_growth_percent": -0.57, "mean_bonds_A": {"Hf–O": 2.078, "Ge–O": 1.919}, "mean_B_O_B_angles_degrees": {"in the plane": 178.1, "across the plane": 179.9}, "electronic_permittivity_r2scan": 4.2, "share_of_exact_exchange": 0.238, "orbitals_of_the_edges_r2scan": {"valence": {"O 2p": 1.0}, "conduction": {"O 2s": 0.178, "O 2p": 0.145, "Hf 6s": 0.014, "Hf 5d": 0.299, "Ge 4s": 0.359}}, "gap_eV": {"r²SCAN": 4.939, "HSE06": 6.086, "dielectric-dependent hybrid": 6.717, "that hybrid with spin–orbit coupling": 6.703}, "structure_before_relaxing_A": {"symbols": ["O", "O", "O", "O", "O", "O", "O", "O", "O", "O", "O", "O", "Hf", "Ge", "Ge", "Hf", "Ba", "Sr", "Ba", "Sr"], "cell": [[5.669, 0.0, 0.0], [0.0, 5.669, 0.0], [0.0, 0.0, 7.97861]], "positions": [[1.275525, 1.558975, -0.199469], [4.110025, 1.275525, 0.199469], [1.558975, 4.393475, -0.199469], [4.393475, 4.110025, 0.199469], [0.283445, 0.0, 1.994652], [2.551055, 2.8345, 1.994652], [1.275525, 1.558975, 4.188774], [4.110025, 1.275525, 3.789836], [1.558975, 4.393475, 4.188774], [4.393475, 4.110025, 3.789836], [-0.283445, 0.0, 5.983957], [3.117945, 2.8345, 5.983957], [0.0, 0.0, 0.0], [2.8345, 2.8345, 0.0], [0.0, 0.0, 3.989305], [2.8345, 2.8345, 3.989305], [2.8345, 0.0, 1.994652], [0.0, 2.8345, 1.994652], [2.8345, 0.0, 5.983957], [0.0, 2.8345, 5.983957]]}, "structure_after_relaxing_A": {"symbols": ["O", "O", "O", "O", "O", "O", "O", "O", "O", "O", "O", "O", "Hf", "Ge", "Ge", "Hf", "Ba", "Sr", "Ba", "Sr"], "cell": [[5.669, 0.0, 0.0], [0.0, 5.669, 0.0], [7e-05, -0.000195, 7.947504]], "positions": [[1.449168, 1.49521, 7.945899], [4.219914, 1.495382, 0.001439], [1.449156, 4.173423, 7.946065], [4.219902, 4.173596, 0.001605], [0.001727, 8.7e-05, 2.069916], [2.832067, 2.834389, 1.903767], [1.339047, 1.38541, 3.975209], [4.32979, 1.385203, 3.97243], [1.33928, 4.283602, 3.975074], [4.330023, 4.283396, 3.972295], [5.667343, -0.000282, 5.877588], [2.837003, 2.834416, 6.043737], [0.0, 0.0, 0.0], [2.8345, 2.8345, 0.0], [3.5e-05, -9.7e-05, 3.973752], [2.834535, 2.834403, 3.973752], [2.834607, -8.7e-05, 1.9869], [0.000442, 2.83441, 1.986846], [2.834463, -0.000107, 5.960604], [-0.000372, 2.834395, 5.960658]]}}], "superlattice": {"thicknesses_A": {"Ba₀.₅Ca₀.₅Sn₀.₇₅Ti₀.₂₅O₃": 22.2, "Ba₀.₅Sr₀.₅Hf₀.₅Ge₀.₅O₃": 25.8}, "atoms_held": [1, 3, 6, 8, 11, 14, 17, 20, 23, 26, 29, 31, 34, 36, 39, 42, 45, 48, 51, 53, 56, 59, 63, 66, 70, 73, 76, 79, 82, 85, 89, 92, 95, 98, 102, 105, 108, 111, 115, 118], "structure_before_relaxing_A": {"symbols": ["O", "O", "O", "O", "O", "O", "O", "O", "O", "O", "O", "O", "O", "O", "O", "O", "O", "O", "O", "O", "O", "O", "O", "O", "O", "O", "O", "O", "O", "O", "O", "O", "O", "Sn", "Sn", "Sn", "Sn", "Sn", "Sn", "Sn", "Sn", "Ti", "Ti", "Ti", "Ba", "Ba", "Ba", "Ca", "Ca", "Ca", "Ba", "Ba", "Ca", "Ca", "Ca", "O", "O", "O", "O", "O", "O", "O", "O", "O", "O", "O", "O", "O", "O", "O", "O", "O", "O", "O", "O", "O", "O", "O", "O", "O", "O", "O", "O", "O", "O", "O", "O", "O", "O", "O", "O", "O", "O", "O", "Hf", "Hf", "Hf", "Ge", "Ge", "Ge", "Ge", "Ge", "Ge", "Ge", "Hf", "Hf", "Hf", "Ba", "Ba", "Ba", "Sr", "Sr", "Sr", "Ba", "Ba", "Ba", "Ba", "Sr", "Sr", "Sr"], "cell": [[5.669, 0.0, 0.0], [0.0, 5.669, 0.0], [-0.032965, 0.07599, 48.026082]], "positions": [[1.126063, 1.749844, 47.650657], [1.146958, 1.701718, 7.6961], [1.134888, 1.729581, 15.767625], [4.037849, 1.24341, 7.981148], [4.025779, 1.271273, 16.052673], [1.619081, 4.453453, 0.090377], [1.607011, 4.481316, 8.161902], [1.594941, 4.509179, 16.233427], [4.497902, 4.023008, 8.44695], [4.485832, 4.050871, 16.518475], [0.12158, 0.410142, 2.025161], [0.10951, 0.438005, 10.096686], [0.09744, 0.465868, 18.168211], [2.576674, 2.654694, 2.076191], [2.564604, 2.682557, 10.147716], [2.552534, 2.71042, 18.219241], [1.302914, 1.595966, 4.327322], [1.290844, 1.623829, 12.398847], [1.278774, 1.651692, 20.470372], [4.162601, 1.420814, 4.108269], [4.150531, 1.448677, 12.179794], [4.138461, 1.47654, 20.251319], [1.494328, 4.276049, 3.963256], [1.482258, 4.303912, 12.034781], [1.470188, 4.331775, 20.106306], [4.354016, 4.100897, 3.744203], [4.341946, 4.12876, 11.815728], [4.329876, 4.156623, 19.887253], [5.53535, 5.286721, 6.046365], [5.52328, 5.314584, 14.11789], [3.080255, 3.042169, 5.995335], [3.068185, 3.070032, 14.06686], [3.056115, 3.097895, 22.138385], [0.0, -0.0, -0.0], [5.65693, 0.027863, 8.071525], [5.64486, 0.055726, 16.14305], [2.82243, 2.862363, 8.071525], [2.81036, 2.890226, 16.14305], [5.662965, 0.013932, 4.035763], [5.650895, 0.041795, 12.107288], [5.638825, 0.069658, 20.178813], [2.828465, 2.848432, 4.035763], [2.816395, 2.876295, 12.107288], [2.804325, 2.904158, 20.178813], [2.89368, 5.651054, 2.058333], [2.88161, 5.678917, 10.129858], [2.86954, 0.03778, 18.201383], [0.119359, 2.817914, 2.118592], [0.107289, 2.845777, 10.190117], [0.095219, 2.87364, 18.261642], [2.763249, 0.045809, 6.013192], [2.751179, 0.073672, 14.084717], [5.537571, 2.878949, 5.952933], [5.525501, 2.906812, 14.024458], [5.513431, 2.934675, 22.095983], [1.415923, 1.571979, 24.181965], [1.415993, 1.571784, 32.129469], [1.416063, 1.571589, 40.076973], [4.186739, 1.571956, 24.185009], [4.186809, 1.571761, 32.132513], [4.186879, 1.571566, 40.080017], [4.219914, 1.495382, 0.001439], [1.415911, 4.250192, 24.182131], [1.415981, 4.249997, 32.129635], [1.416051, 4.249802, 40.077139], [4.186727, 4.25017, 24.185175], [4.186797, 4.249975, 32.132679], [4.186867, 4.24978, 40.080183], [4.219902, 4.173596, 0.001605], [5.637552, 0.076661, 26.253486], [5.637622, 0.076466, 34.20099], [5.637692, 0.076271, 42.148494], [2.798892, 2.910963, 26.087337], [2.798962, 2.910768, 34.034841], [2.799032, 2.910573, 41.982345], [1.305872, 1.461984, 28.158779], [1.305942, 1.461789, 36.106283], [1.306012, 1.461594, 44.053787], [4.296615, 1.461777, 28.156], [4.296685, 1.461582, 36.103504], [4.296755, 1.461387, 44.051008], [1.306105, 4.360176, 28.158644], [1.306175, 4.359981, 36.106148], [1.306245, 4.359786, 44.053652], [4.296848, 4.35997, 28.155865], [4.296918, 4.359775, 36.103369], [4.296988, 4.35958, 44.050873], [5.634098, 0.076487, 22.113654], [5.634168, 0.076292, 30.061158], [5.634238, 0.076097, 38.008662], [5.634308, 0.075902, 45.956166], [2.803828, 2.91099, 30.227307], [2.803898, 2.910795, 38.174811], [2.803968, 2.9106, 46.122315], [5.635825, 0.076574, 24.18357], [5.635895, 0.076379, 32.131074], [5.635965, 0.076184, 40.078578], [2.801325, 2.911074, 24.18357], [2.801395, 2.910879, 32.131074], [2.801465, 2.910684, 40.078578], [2.8345, 2.8345, -0.0], [5.63586, 0.076477, 28.157322], [5.63593, 0.076282, 36.104826], [5.636, 0.076087, 44.05233], [2.80136, 2.910977, 28.157322], [2.80143, 2.910782, 36.104826], [2.8015, 2.910587, 44.05233], [2.801432, 0.076487, 26.17047], [2.801502, 0.076292, 34.117974], [2.801572, 0.076097, 42.065478], [5.636267, 2.910984, 26.170416], [5.636337, 2.910789, 34.11792], [5.636407, 2.910594, 42.065424], [2.801218, 0.076662, 22.19667], [2.801288, 0.076467, 30.144174], [2.801358, 0.076272, 38.091678], [2.801428, 0.076077, 46.039182], [5.635453, 2.910969, 30.144228], [5.635523, 2.910774, 38.091732], [5.635593, 2.910579, 46.039236]]}, "structure_after_relaxing_A": {"symbols": ["O", "O", "O", "O", "O", "O", "O", "O", "O", "O", "O", "O", "O", "O", "O", "O", "O", "O", "O", "O", "O", "O", "O", "O", "O", "O", "O", "O", "O", "O", "O", "O", "O", "Sn", "Sn", "Sn", "Sn", "Sn", "Sn", "Sn", "Sn", "Ti", "Ti", "Ti", "Ba", "Ba", "Ba", "Ca", "Ca", "Ca", "Ba", "Ba", "Ca", "Ca", "Ca", "O", "O", "O", "O", "O", "O", "O", "O", "O", "O", "O", "O", "O", "O", "O", "O", "O", "O", "O", "O", "O", "O", "O", "O", "O", "O", "O", "O", "O", "O", "O", "O", "O", "O", "O", "O", "O", "O", "O", "Hf", "Hf", "Hf", "Ge", "Ge", "Ge", "Ge", "Ge", "Ge", "Ge", "Hf", "Hf", "Hf", "Ba", "Ba", "Ba", "Sr", "Sr", "Sr", "Ba", "Ba", "Ba", "Ba", "Sr", "Sr", "Sr"], "cell": [[5.669, 0.0, 0.0], [0.0, 5.669, 0.0], [-0.032965, 0.07599, 48.026082]], "positions": [[1.388485, 1.595052, 47.93672], [1.146958, 1.701718, 7.6961], [1.134196, 1.729959, 15.76682], [4.037849, 1.24341, 7.981148], [4.022804, 1.272631, 16.061036], [1.420284, 4.172481, 0.109216], [1.607011, 4.481316, 8.161902], [1.597851, 4.515668, 16.232287], [4.497902, 4.023008, 8.44695], [4.483734, 4.052887, 16.53455], [0.078092, 0.318796, 2.017634], [0.10951, 0.438005, 10.096686], [0.09582, 0.467709, 18.16937], [2.674328, 2.718798, 1.97367], [2.564604, 2.682557, 10.147716], [2.541905, 2.725817, 18.238424], [1.303418, 1.590047, 4.243417], [1.290844, 1.623829, 12.398847], [1.248087, 1.696569, 20.466433], [4.140513, 1.383669, 4.079487], [4.150531, 1.448677, 12.179794], [4.106157, 1.474288, 20.253017], [1.523662, 4.278798, 3.943429], [1.482258, 4.303912, 12.034781], [1.503825, 4.380623, 20.137505], [4.37391, 4.070266, 3.736966], [4.341946, 4.12876, 11.815728], [4.346942, 4.149364, 19.962098], [5.544573, 5.287145, 6.037461], [5.52328, 5.314584, 14.11789], [3.077968, 3.029766, 5.968854], [3.068185, 3.070032, 14.06686], [2.970245, 3.028508, 22.211298], [-0.002018, 0.011272, 0.020053], [5.65693, 0.027863, 8.071525], [5.643739, 0.056381, 16.14268], [2.82243, 2.862363, 8.071525], [2.805529, 2.891165, 16.151742], [5.659672, -0.004235, 4.024538], [5.650895, 0.041795, 12.107288], [5.63983, 0.087501, 20.171633], [2.851306, 2.859749, 4.002124], [2.816395, 2.876295, 12.107288], [2.768946, 2.892845, 20.210605], [2.855098, 5.668299, 2.003456], [2.88161, 5.678917, 10.129858], [2.874017, 0.030845, 18.212609], [0.121543, 2.7806, 1.937185], [0.107289, 2.845777, 10.190117], [0.076246, 2.873782, 18.296025], [2.759775, 0.050953, 5.998013], [2.751179, 0.073672, 14.084717], [5.547423, 2.872816, 5.898545], [5.525501, 2.906812, 14.024458], [5.467048, 2.985147, 22.177463], [1.417767, 1.585047, 24.052391], [1.415993, 1.571784, 32.129469], [1.415541, 1.572792, 40.07897], [4.207667, 1.584697, 24.119669], [4.186809, 1.571761, 32.132513], [4.183552, 1.572785, 40.088292], [4.21816, 1.506333, 0.005394], [1.431777, 4.249264, 24.189762], [1.415981, 4.249997, 32.129635], [1.415385, 4.251398, 40.095937], [4.193909, 4.247658, 24.268714], [4.186797, 4.249975, 32.132679], [4.183843, 4.251257, 40.104717], [4.255577, 4.151881, 0.197631], [5.660333, 0.130451, 26.251818], [5.637622, 0.076466, 34.20099], [5.64489, 0.114192, 42.167783], [2.768733, 2.852195, 26.068616], [2.798962, 2.910768, 34.034841], [2.787897, 2.893586, 42.014094], [1.307647, 1.462955, 28.183898], [1.305942, 1.461789, 36.106283], [1.302684, 1.457754, 44.13694], [4.297598, 1.46207, 28.16131], [4.296685, 1.461582, 36.103504], [4.29371, 1.456926, 44.109631], [1.309423, 4.363674, 28.138143], [1.306175, 4.359981, 36.106148], [1.303915, 4.364479, 44.067068], [4.298648, 4.361833, 28.118154], [4.296918, 4.359775, 36.103369], [4.293914, 4.363868, 44.037132], [5.555877, -0.190235, 22.169218], [5.629262, 0.056514, 30.058667], [5.634238, 0.076097, 38.008662], [5.600234, -0.021, 46.009479], [2.808531, 2.918536, 30.221318], [2.803898, 2.910795, 38.174811], [2.84215, 2.993416, 46.17958], [5.639072, 0.072544, 24.190598], [5.635895, 0.076379, 32.131074], [5.635126, 0.080272, 40.089145], [2.805713, 2.923516, 24.140835], [2.801395, 2.910879, 32.131074], [2.798682, 2.909311, 40.093366], [2.830219, 2.826214, 0.072985], [5.640189, 0.082124, 28.155774], [5.63593, 0.076282, 36.104826], [5.630477, 0.072674, 44.076826], [2.800817, 2.906587, 28.143169], [2.80143, 2.910782, 36.104826], [2.800902, 2.917838, 44.096494], [2.807531, 0.074243, 26.163171], [2.801502, 0.076292, 34.117974], [2.799133, 0.077817, 42.089928], [5.641725, 2.910905, 26.150239], [5.636337, 2.910789, 34.11792], [5.633583, 2.909656, 42.092874], [2.7783, 0.086978, 22.195512], [2.802589, 0.075463, 30.140353], [2.801358, 0.076272, 38.091678], [2.794034, 0.082398, 46.094361], [5.636322, 2.914589, 30.138252], [5.635523, 2.910774, 38.091732], [5.626771, 2.923478, 46.116047]]}}, "run_times": ["r²SCAN relaxation of a strained layer in the DFT code, 4 runs (20 atoms): 37 to 62 s each on 16 vCPUs (AMD EPYC).", "r²SCAN bands and permittivity of a strained layer in the DFT code, 2 runs (20 atoms): 105 to 144 s each on 16 vCPUs (AMD EPYC, Intel Xeon).", "r²SCAN, HSE06, dielectric-dependent hybrid and spin–orbit levels of a strained layer in the DFT code, 2 runs (20 atoms): 270 to 532 s each on 16 vCPUs (Intel Xeon).", "r²SCAN relaxation of the superlattice (120 atoms): 364 s on 16 vCPUs (Intel Xeon)."]}